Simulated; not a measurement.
{"formula": "LaAu2Sn", "space_group": "P6_3/mmc", "property": "Bader charges", "method": {"name": "r²SCAN, with Bader's analysis of the density", "program": "our DFT code", "known_error": "In our tests on over 100 crystals, our DFT code's and VASP's mean charges of an element differed by 0.01 e in the median, and by about 0.3 e at most, in perchlorates, where our DFT code's match a calculation with all the electrons."}, "notes": ["A Bader charge is not an oxidation state: in a salt it's usually smaller, and in an alloy it also counts how the atoms share the space.", "Our own script averages the atoms' charges, and gives any maximum of the density on a bond between two like atoms of a non-metal or metalloid to those atoms.", "Electrons between the atoms, as in an electride, count as an atom's unless the density has a maximum there.", "The values leave out spin–orbit coupling."], "values": {"mean_charges_e": {"La": 1.69, "Au": -0.92, "Sn": 0.15}, "mean_basin_volumes_Å3": {"La": 21.6, "Au": 25.1, "Sn": 24.9}}, "structure": {"cell": {"a": 4.76, "c": 9.847}, "sites": [["La", "2c", "1/3", "2/3", 0.25], ["Au", "4f", "1/3", "2/3", 0.5975], ["Sn", "2a", 0, 0, 0]], "relaxed_in": "r²SCAN", "starting_structure": "a calculated one from the Open Quantum Materials Database"}, "ground_state": {"method": "r²SCAN", "program": "our DFT code", "energy_above_hull_meV_per_atom": 1, "magnetic_order": "none"}, "run_times": {"this_property": ["Our DFT code, r²SCAN single point with Bader charges (8 atoms, 605 k-points): 19 s on 4 vCPUs (AMD EPYC)."]}}